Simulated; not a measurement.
{"formula": "CaMgPt2", "space_group": "Pmmm", "property": "optical response and colour of a metal", "method": {"name": "r²SCAN", "program": "dft", "known_error": "In our tests on 21 metals, its reflectance near 633 nm missed the measured one by 4 percentage points in the median, but by 19 to 28 in copper, TiN and AuAl₂, and in an earlier test by 38 in VN."}, "notes": ["The spectrum is that of independent particles, without local fields or spin–orbit coupling. The free electrons' damping isn't calculated, but taken as 0.1 eV. The transitions between bands are smeared by 0.1 eV, and their lifetimes, which would smooth peaks and dips, are left out.", "A reflectance is a flat surface's at normal incidence, and the colour is that of its mirror reflection in daylight. They and ε are means over polarisations. The film is free-standing and has that mean ε, and the sunlight is AM1.5G. The sphere is far smaller than the wavelength, and a value for a range is a mean over photon energy.", "The lowest plasmon is taken as the first energy at which ε₁ rises through zero with an ε₂ under 2, or under 5 if that zero is sharp. The strongest peak of energy loss can lie far higher. Over 8 eV ε₁ often grazes zero, so the plasmon can be many eV wide, and another zero could have counted. Its energy hasn't been tested against measurement."], "structure": {"cell": {"a": 3.05, "b": 3.447, "c": 6.859}, "sites": [["Ca", "1a", 0, 0, 0], ["Mg", "1c", 0, 0, 0.5], ["Pt", "2t", 0.5, 0.5, 0.2831]], "relaxed_in": "r²SCAN", "starting_structure": "a calculated one from the Alexandria database"}, "values": {"unscreened_plasma_energy_of_free_electrons_eV": 6.2, "least_unscreened_plasma_energy_over_polarisations_eV": 5.13, "polarisation_of_plasmon_and_onset": "along a", "lowest_plasmon_eV": 10.11, "interband_onset_eV": null, "reflectance_percent": {"450 nm": 60, "550 nm": 67, "633 nm": 70, "650 nm": 71}, "permittivity_at_633_nm": {"ε1": -14, "ε2": 15}, "interband_ε2": {"0.5 eV": 9.0, "0.75 eV": 26, "1 eV": 36, "1.25 eV": 43, "1.5 eV": 27, "2 eV": 14, "3 eV": 6.7, "5 eV": 5.3}, "plasmonic_quality_−ε1/ε2_at_633_nm": 0.9, "colour_CIELAB": {"L*": 86, "a*": 0, "b*": 6, "C*": 6}, "sunlight_absorbed_by_an_opaque_piece_percent": 30, "daylight_through_a_10_nm_film_percent": 30, "width_of_hyperbolic_range_eV": 0.0, "absorption_of_a_small_sphere_in_water_um2_per_um3": {"400 to 700 nm": 24, "700 to 1350 nm": 3.8}, "mean_interband_ε2_from_800_to_2500_nm": 30}, "ground_state": {"method": "r²SCAN", "program": "dft", "energy_above_hull_meV_per_atom": 93, "magnetic_order": "none"}, "notes_on_the_results": {"notes": ["The free electrons' plasma energy is 6.20 eV (7.1 along a, 6.2 along b and 5.1 along c). The plasmon is given for light polarised along a, where the crystal conducts best. That polarisation's ε₁ first rises through zero at 6.81 eV, but with an ε₂ of 2.4 that is too damped to count as a plasmon. With such a loss a zero counts only if its width is under a fifth of its energy, and this one's width is 1.42 eV. The lowest zero that is sharp, or has little loss, is the plasmon at 10.11 eV.", "Up to 8 eV, the mean ε₂ of the transitions between bands has a local peak of 43 at 1.2 eV. For light polarised along a, the ε₂ of the transitions between bands is already over 1 at 0.3 eV, the lowest energy that is looked at, so no onset is given. A clear window, in which it stays under 1 just above the plasmon, is looked for only where the plasmon lies under 5 eV.", "At 633 nm, depending on the polarisation, it reflects 69% along a, 69% along b and 74% along c, a contrast of 5 points.", "The absorption of a small sphere of it in water has no strong, clear peak between 0.5 and 5 eV, but rises to 74 μm² per μm³ by 5 eV. The sphere's plasmon needs ε₁ near −3.5 and a small ε₂.", "From 4.29 eV to 5.82 eV, ε₁ is negative for one polarisation and positive for another, and that is the widest of several such stretches. But to count as hyperbolic it has to be larger in size than ε₂ in both, and no such range is 0.05 eV wide. Within that stretch it comes nearest at 4.56 eV, where ε is −1.5 + 4.3i along a, 1.5 + 5.3i along b and 0.16 + 4.6i along c."]}, "run_times": {"this_property": ["r²SCAN single point with independent-particle optics (4 atoms, 800 k-points, 400-point k-mesh for the optics, 67 bands, k·p interpolation between the k-points): 49 s on 4 vCPUs (AMD EPYC)."]}}